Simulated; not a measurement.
{"material": "amorphous Ge₄₁Te₃₃S₂₆", "family": "selector and phase-change alloys", "design": {"base": "Ge", "second": "Te", "second_percent": 33, "third": "S", "third_percent": 26, "fourth": null, "fourth_percent": 0}, "nominal_atomic_percent": {"Ge": 41.0, "S": 26.0, "Te": 33.0}, "method": "A learned potential (a NEP) cooled 6 melts of about 100 atoms (starting temperature 1200 K) at 0.7 K/ps, under 0.3 GPa, and another, PET-MAD, annealed them. r²SCAN+rVV10 then relaxed each glass's atoms and volume at 0 K. The melts were cooled under a load, which was chosen to bring six trial glasses near their measured densities. So fast a quench leaves more disorder than a real glass has, and the composition may really crystallise or unmix. The cells were relaxed in r²SCAN+rVV10 at one k-point, without spin, first by VASP and then more tightly by our DFT code, which moved a cell's atoms by up to 0.37 Å. The density, the neighbours, the spectrum and HSE06's levels are our DFT code's, of the cells as it left them. The moduli, the formation energy and any dielectric constant are VASP's, of the cells as VASP had left them. A cell counts as relaxed if no force is over 0.15 eV/Å. A learned potential proposes how the ions follow a strain or a field, and directions in which it slides are pinned. That can leave one cell's modulus a fifth too high. The moduli are Voigt's averages, an upper bound. Neighbours are counted within 0.4 Å of the sum of their covalent radii but not across four-membered rings, and their means are over the atoms. The mean bond length averages each kind of bond's median. The formation energy is from the elements' crystals and molecules, whose runs had their own cutoff and k-meshes, with no correction. The electrons' responses are plain r²SCAN's. The spectrum is our DFT code's, of independent electrons on a 2×2×2 mesh, with the empty bands raised by HSE06's shift. Tauc's line is fitted where α is 100,000 to 400,000 per cm. The index is at 1550 nm, from that spectrum alone. The index leaves out the defects' absorption, below the Tauc gap or under 0.25 eV in r²SCAN. From that cut up to the foot of the range of Tauc's fit, or to 0.2 eV above the cut if that is higher, ε₂ is capped by a curve of Tauc's form, (1 − cut/E)², which is scaled to meet the spectrum there, so that ε₂ falls to zero with no step. That shape is a choice. The index's standard error holds the cut and the cap still. A nearly gapless cell's index can be a fifth from the others'. In plain r²SCAN the mean gap of the cells is 0.61 eV at Γ, but 0.45 eV on the spectrum's mesh, so a gap at Γ can overstate a cell's band gap.", "check_against_measurements": {"summary": "Against measurements on chalcogenide films and glasses, this method's mean error, and its root-mean-square error in a change, were: density 3% low and 4% (32 cases, and 1 with no value); Young's modulus 14% low and 20% (32 cases); index 7% high and 11% (18 cases); dielectric constant κ 4% high and 24% (8 cases, and 2 with no value); Tauc gap 22% low and 29% (27 cases). Over amorphous materials of all sorts, they were 1% high and 2% for 50 bond lengths, and 1% high and 13% for 53 coordination numbers. Between like materials the Tauc gap did no better than predicting no change. There were too few cases to judge dielectric constant κ. No formation energy or thermal conductivity was compared. The check didn't have the cap on the spectrum, or our DFT code's relaxation, spectra and levels, so the errors with those are untested.", "properties": {"density": {"bar": "met", "least_change_taken_as_resolved": "10%"}, "Young's modulus": {"bar": "missed, with an error in a change of 20%, against a bar of 13% and 44% for predicting no change", "least_change_taken_as_resolved": "22%"}, "refractive index": {"bar": "missed, with an error in a change of 11%, against a bar of 3.5% and 22% for predicting no change", "least_change_taken_as_resolved": "13%"}, "mean bond length": {"bar": "missed, with an error in a change of 2.7% among films, against a bar of 2% and 22% for predicting no change", "least_change_taken_as_resolved": "4%"}, "mean coordination number": {"bar": "missed, with an error in a change of 13% (15% among films), against a bar of 10% and 69% for predicting no change", "least_change_taken_as_resolved": "17%"}}, "failed": {"Tauc gap, between like materials": "an error in a change of 29%, against a bar of 9% and 24% for predicting no change"}}, "density_g_per_cm3": {"mean": 4.523, "standard_error": 0.036, "cells": 6}, "youngs_modulus_gpa": null, "refractive_index": {"mean": 3.465, "standard_error": 0.027, "cells": 6}, "static_dielectric_constant": {"mean": 17.511, "standard_error": 0.089, "cells": 3}, "tauc_gap_ev": {"mean": 0.728, "standard_error": 0.035, "cells": 6}, "mean_coordination": {"mean": 2.79, "standard_error": 0.018, "cells": 6}, "mean_bond_length_angstrom": {"mean": 2.489, "standard_error": 0.004, "cells": 6}, "formation_energy_ev_per_atom": {"mean": -0.068, "standard_error": 0.002, "cells": 6}, "reuss_lower_bound_on_youngs_modulus_gpa": null, "neighbours": {"Ge": {"Ge": {"number": 0.512, "median_distance_angstrom": 2.535}, "S": {"number": 1.362, "median_distance_angstrom": 2.261}, "Te": {"number": 1.72, "median_distance_angstrom": 2.651}}, "S": {"Ge": {"number": 2.147, "median_distance_angstrom": 2.261}}, "Te": {"Ge": {"number": 2.136, "median_distance_angstrom": 2.651}, "Te": {"number": 0.152, "median_distance_angstrom": 2.786}}}, "spectrum": {"note": "Near and below the gap it includes the defect states that so fast a quench leaves. There one cell's transition can dominate, and so coarse a mesh can exaggerate it. Points that those lowest transitions dominate are left out.", "photon_energy_ev": [0.2, 1.2, 1.7, 2.2, 2.7, 3.2, 3.7], "epsilon_2": [0.0, 2.833, 5.527, 7.07, 8.461, 9.647, 10.476]}, "each_cells_hse06_gap_between_levels_at_gamma_ev": [0.689, 1.155, 0.782, 0.906, 0.984, 0.98], "hse06_shift_of_the_spectrum_ev": 0.367, "each_cells_refractive_index": [3.469, 3.383, 3.506, 3.538, 3.506, 3.388], "notes_on_the_results": {"why_null": "Values of youngs_modulus_gpa and reuss_lower_bound_on_youngs_modulus_gpa that aren't known to be sound are left out.", "remarks": ["Cell 1 gave no response to a field. As VASP had left it, its gap in r²SCAN is under 0.25 eV on the spectrum's finer mesh, which is too narrow for a finite field, and its response is left out.", "HSE06's highest filled and lowest empty levels at Γ may be a defect's.", "HSE06's shift is how much further apart it puts the six levels on each side of the gap, on average, than r²SCAN does.", "Tauc's line is fitted to the cells' mean r²SCAN spectrum of independent electrons, raised by HSE06's shift, where α is 100,000 to 400,000 cm⁻¹.", "The cells that have a spectrum have a mean density of 4.523 g/cm³.", "These cells' mean spectrum absorbs at the index's wavelength (α is about 9,000 cm⁻¹, before any cap), so that figure is the real part.", "The index depends on the place and the shape of its cut. With a linear ramp from 0.2 eV below the cut to 0.2 eV above it, in place of the cap, it would be 3.525."]}, "run_times": ["melt and quench on a learned NEP in LAMMPS, and an anneal on PET-MAD-S 1.6, 6 runs (100 atoms): 751 to 1,426 s each on 4 vCPUs (AMD EPYC, Intel Xeon).", "r²SCAN+rVV10 relaxation in our DFT code, 6 runs (100 atoms): 47 to 182 s each on 8 vCPUs (AMD EPYC, Intel Xeon).", "r²SCAN optical spectrum and HSE06 levels in our DFT code, 6 runs (100 atoms): 104 to 146 s each on 16 vCPUs (AMD EPYC)."]}